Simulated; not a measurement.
{"material": "amorphous SiO₂/largely crystalline HfO₂ with an oxide layer of 75% Ga and 25% Nb", "family": "dipole layers between amorphous silica and largely crystalline hafnia", "design": {"dopant": "Nb", "codopant": "Ga", "share": 75}, "added_cations_1e14_per_cm2": {"Ga": 5.44, "Nb": 1.81}, "method": "Learned potentials made this structure. NEP89 quenched the two films, and PET-MAD relaxed them, and then, with every mass set to 25 u, melted the middle of the stack at 5000 K, held it at 3200 K for 4.5 ps, cooled it to 1400 K in 9 ps and then to 100 K, and relaxed it. r²SCAN at 500 eV (PAW, Γ point, dipole correction) then relaxed it for up to 12 steps, towards 0.12 eV/Å. Atoms tagged 0 stayed where the potentials put them, and those tagged 2 moved as one body. The undoped stacks' and crystalline oxides' values were calculated beforehand in the DFT code, with the same PAW files. A threshold shift is the vacuum step of a blank, which is the same stack with a layer of HfO₂, less this stack's.", "check_against_measurements": "This method missed its check: for six elements, differences between mean shifts were 0.32 V off, where 0.25 was allowed and predicting no change gives 0.44. That supports a large change's direction, and not its size. The other quantities are unchecked. No measured shift was compared for Ga. No measured shift was compared for Nb.", "limits": "There is no silicon channel, gate metal or fixed charge, and the layer was put at the interface by hand. The potentials have no explicit long-range electrostatics. PET-MAD's energies favour large dipoles more than r²SCAN's do, so it probably exaggerates differences between layers. The slab's free faces can set its gap. The melt's height is fixed by an assumed volume for each oxide, which the added thickness mostly repeats.", "note": "This is one small glass. Its step scatters from glass to glass by 0.6 to 1.2 V, depending on the layer, so only the mean of many is a prediction. A state's shares are as the DFT code divides it among the atoms, and another division would give other shares.", "zero_of_the_shifts": "The blank only adds HfO₂ to HfO₂, which should shift nothing, yet its vacuum step lies 0.26 ± 0.05 V from that of the stack with no layer, for an unknown cause. So the zero of these shifts is unsure by about that much, and those from the blank were mostly more negative than the measured ones.", "threshold_shift_of_all_cells_V": {"mean": 0.107, "standard_error": 0.062, "cells": 126, "mean_from_the_stack_with_no_layer": 0.369}, "r2SCAN": {"vacuum_step_hafnia_less_silica_eV": -1.683, "slab_gap_eV": 3.378, "highest_filled_state_shares": {"O": 0.95, "Si": 0.01, "Hf": 0.0, "Ga": 0.03, "Nb": 0.0}, "lowest_empty_state_shares": {"O": 0.34, "Si": 0.0, "Hf": 0.07, "Ga": 0.0, "Nb": 0.59}, "threshold_shift_V": 0.075, "largest_force_left_eV_per_angstrom": 0.103, "dopants": {"Ga": {"effective_coordination_number": 3.7, "oxygen_bond_angstrom": 1.839, "share_of_its_oxygens_on_Si": 0.65, "share_of_its_oxygens_on_Hf": 0.35}, "Nb": {"effective_coordination_number": 5.1, "oxygen_bond_angstrom": 1.949, "share_of_its_oxygens_on_Si": 0.0, "share_of_its_oxygens_on_Hf": 0.8}}, "Si_O_Si_bridges": 41, "oxygens_on_one_Si": 15, "O_O_bonds": 0}, "structure_from_the_learned_potentials": {"cell_angstrom": [10.5, 10.5, 29.0], "elements": "O O O Si O Si O Si O O O Si Si O Si O Si O O Si O O O Si Si O O O Si Si O Si O Si O Si O Si O Si O O Si O Si O O O O Si O O O O O O O O O O Si O Si O Si O O O O O Si O Hf Hf O Hf O O O O O O Hf O Hf Hf O Hf O Hf O O O O O Hf Hf Hf O O Hf O Hf O O O O Hf Hf O O O Hf O O O Hf O O Hf O O O Hf O O O O O O Hf O Hf O O O Hf O O Hf O O Hf O Ga Nb O Ga O O Ga O O O O O Ga Nb Ga O O O O O O Ga", "tags": "1110100110100011111010010000001110010101011001001011010100111100100011102221121221221211112211121112121211212121221211222122212121112122121212211111111111111111111111", "positions_angstrom": [[2.578, 5.786, 10.066], [4.866, 7.906, 16.578], [4.704, 0.174, 9.962], [3.048, 6.274, 8.6], [5.51, 5.395, 9.594], [3.704, 4.766, 6.134], [3.866, 1.414, 7.645], [4.6, 3.011, 12.135], [3.658, 4.329, 12.053], [5.513, 8.206, 5.52], [6.617, 5.438, 11.932], [8.765, 9.824, 6.453], [5.03, 0.634, 8.462], [2.208, 0.648, 5.696], [3.588, 0.154, 11.144], [6.93, 7.339, 13.164], [5.629, 6.967, 9.156], [9.842, 0.239, 11.976], [8.372, 1.355, 9.982], [8.962, 6.721, 6.644], [4.505, 6.018, 14.896], [8.94, 5.704, 7.923], [10.147, 10.12, 5.608], [2.317, 4.7, 11.232], [7.987, 1.631, 8.439], [7.657, 6.452, 5.673], [0.04, 3.918, 9.081], [5.44, 9.821, 7.57], [5.764, 9.775, 5.963], [8.961, 4.293, 8.72], [3.66, 9.406, 12.155], [7.502, 7.032, 11.59], [0.492, 1.411, 9.208], [3.611, 1.467, 6.045], [2.461, 5.691, 5.532], [3.651, 7.129, 15.825], [8.666, 0.412, 7.642], [8.929, 1.499, 11.468], [1.766, 6.825, 7.778], [0.966, 10.36, 9.239], [6.324, 6.992, 7.717], [7.897, 4.271, 9.94], [2.833, 1.232, 16.568], [6.371, 1.542, 8.512], [6.106, 6.777, 6.112], [10.025, 2.697, 11.384], [8.414, 3.063, 7.79], [5.112, 5.533, 5.709], [2.216, 10.464, 10.268], [1.471, 6.856, 6.169], [6.585, 7.591, 10.329], [10.373, 9.33, 9.895], [4.819, 0.511, 5.368], [2.666, 6.622, 17.111], [8.879, 8.308, 7.049], [5.713, 3.134, 10.954], [3.632, 4.993, 7.755], [3.628, 3.132, 5.722], [1.208, 5.256, 12.248], [7.708, 1.591, 12.514], [9.997, 9.218, 11.459], [8.933, 6.293, 11.297], [1.202, 9.896, 6.115], [1.726, 8.403, 5.635], [6.442, 4.514, 10.577], [1.096, 9.805, 7.719], [4.09, 7.516, 8.798], [7.354, 10.024, 5.636], [3.872, 1.568, 11.998], [1.966, 3.241, 10.586], [0.523, 2.764, 10.092], [10.402, 6.494, 5.902], [4.223, 9.502, 23.198], [9.48, 9.497, 23.21], [5.37, 0.749, 23.632], [3.088, 9.54, 19.527], [2.354, 4.27, 19.81], [0.443, 2.497, 21.814], [9.478, 1.776, 14.862], [5.695, 6.001, 21.813], [5.366, 4.252, 23.627], [1.445, 10.492, 13.54], [4.219, 5.999, 23.197], [8.226, 2.498, 21.627], [5.892, 7.584, 18.248], [1.561, 0.749, 22.096], [9.739, 4.007, 19.812], [8.254, 9.526, 19.498], [3.563, 2.131, 15.452], [8.913, 5.754, 19.603], [0.446, 9.499, 21.815], [8.221, 6.001, 21.626], [1.653, 9.398, 18.087], [6.697, 9.561, 18.046], [7.42, 6.059, 18.135], [1.556, 7.748, 22.092], [6.115, 4.34, 18.181], [3.112, 2.441, 19.542], [1.349, 0.582, 16.181], [2.93, 0.754, 23.571], [0.436, 0.675, 18.263], [0.123, 7.744, 23.625], [2.781, 6.144, 19.125], [5.365, 7.75, 23.629], [7.289, 6.773, 15.54], [7.048, 0.803, 19.949], [8.184, 0.75, 23.589], [6.242, 5.452, 14.176], [4.22, 2.499, 23.2], [1.767, 0.796, 19.946], [2.968, 5.996, 21.608], [4.243, 7.98, 19.32], [1.557, 4.247, 22.093], [2.974, 9.51, 21.61], [8.156, 4.483, 14.628], [5.701, 9.502, 21.818], [8.398, 2.908, 16.185], [4.771, 2.817, 18.489], [2.926, 4.25, 23.566], [9.478, 2.495, 23.21], [0.441, 5.996, 21.81], [9.503, 7.802, 19.621], [8.18, 7.75, 23.583], [6.811, 4.25, 22.109], [0.122, 4.246, 23.628], [7.155, 4.177, 19.937], [2.973, 2.497, 21.609], [5.405, 3.387, 13.546], [2.926, 7.751, 23.561], [6.987, 7.911, 20.017], [5.725, 0.86, 18.328], [9.64, 2.066, 17.621], [9.475, 5.995, 23.209], [4.376, 0.626, 19.787], [8.18, 4.248, 23.583], [8.23, 9.507, 21.627], [8.583, 2.441, 19.534], [0.127, 0.746, 23.63], [4.757, 5.676, 18.6], [6.815, 0.75, 22.112], [9.605, 0.715, 19.841], [5.7, 2.5, 21.819], [6.81, 7.75, 22.11], [9.243, 4.58, 16.933], [10.414, 6.453, 12.332], [8.937, 6.002, 15.735], [9.652, 9.577, 17.927], [8.402, 8.243, 13.826], [9.632, 6.803, 14.029], [10.039, 7.317, 16.597], [0.233, 0.431, 14.71], [0.498, 6.078, 18.729], [2.134, 2.093, 17.808], [7.209, 2.441, 17.898], [1.799, 7.814, 19.953], [6.128, 4.074, 16.106], [5.273, 2.632, 15.218], [0.356, 7.906, 18.215], [7.947, 0.873, 14.129], [6.781, 1.529, 15.405], [8.838, 9.809, 14.587], [8.502, 8.62, 11.882], [0.603, 8.246, 12.222], [3.983, 0.284, 17.251], [2.718, 7.96, 14.781], [2.34, 8.96, 13.331]]}, "structure_after_r2SCAN": {"cell_angstrom": [10.5, 10.5, 29.0], "elements": "O O O Si O Si O Si O O O Si Si O Si O Si O O Si O O O Si Si O O O Si Si O Si O Si O Si O Si O Si O O Si O Si O O O O Si O O O O O O O O O O Si O Si O Si O O O O O Si O Hf Hf O Hf O O O O O O Hf O Hf Hf O Hf O Hf O O O O O Hf Hf Hf O O Hf O Hf O O O O Hf Hf O O O Hf O O O Hf O O Hf O O O Hf O O O O O O Hf O Hf O O O Hf O O Hf O O Hf O Ga Nb O Ga O O Ga O O O O O Ga Nb Ga O O O O O O Ga", "tags": "1110100110100011111010010000001110010101011001001011010100111100100011102221121221221211112211121112121211212121221211222122212121112122121212211111111111111111111111", "positions_angstrom": [[2.576, 5.801, 10.07], [4.916, 8.133, 16.444], [4.723, 0.184, 9.964], [3.048, 6.274, 8.6], [5.512, 5.419, 9.599], [3.704, 4.766, 6.134], [3.866, 1.414, 7.645], [4.617, 3.052, 12.115], [3.654, 4.355, 12.059], [5.513, 8.206, 5.52], [6.649, 5.482, 11.911], [8.765, 9.824, 6.453], [5.03, 0.634, 8.462], [2.208, 0.648, 5.696], [3.608, 0.189, 11.139], [6.914, 7.421, 13.088], [5.63, 6.983, 9.15], [9.849, 0.274, 11.97], [8.377, 1.372, 9.983], [8.962, 6.721, 6.644], [4.553, 6.167, 14.823], [8.94, 5.704, 7.923], [10.147, 10.12, 5.608], [2.307, 4.728, 11.245], [7.987, 1.631, 8.439], [7.657, 6.452, 5.673], [0.04, 3.918, 9.081], [5.44, 9.821, 7.57], [5.764, 9.775, 5.963], [8.961, 4.293, 8.72], [3.689, 9.438, 12.143], [7.54, 7.09, 11.55], [0.507, 1.422, 9.22], [3.611, 1.467, 6.045], [2.461, 5.691, 5.532], [3.716, 7.29, 15.733], [8.666, 0.412, 7.642], [8.928, 1.531, 11.468], [1.766, 6.825, 7.778], [0.986, 10.374, 9.237], [6.324, 6.992, 7.717], [7.911, 4.294, 9.946], [2.901, 1.383, 16.505], [6.371, 1.542, 8.512], [6.106, 6.777, 6.112], [10.026, 2.726, 11.389], [8.414, 3.063, 7.79], [5.112, 5.533, 5.709], [2.238, 10.478, 10.262], [1.471, 6.856, 6.169], [6.612, 7.623, 10.291], [10.399, 9.342, 9.896], [4.819, 0.511, 5.368], [2.788, 6.791, 17.054], [8.879, 8.308, 7.049], [5.712, 3.169, 10.924], [3.632, 4.993, 7.755], [3.628, 3.132, 5.722], [1.212, 5.303, 12.266], [7.72, 1.65, 12.524], [10.01, 9.253, 11.455], [8.967, 6.327, 11.323], [1.202, 9.896, 6.115], [1.726, 8.403, 5.635], [6.454, 4.544, 10.57], [1.096, 9.805, 7.719], [4.09, 7.516, 8.798], [7.354, 10.024, 5.636], [3.897, 1.603, 11.991], [1.962, 3.265, 10.604], [0.527, 2.778, 10.1], [10.402, 6.494, 5.902], [4.379, 9.783, 23.075], [9.636, 9.778, 23.087], [5.525, 1.03, 23.509], [3.234, 9.84, 19.37], [2.508, 4.54, 19.697], [0.599, 2.778, 21.69], [9.526, 1.877, 14.799], [5.851, 6.282, 21.69], [5.522, 4.532, 23.504], [1.504, 10.593, 13.482], [4.375, 6.279, 23.074], [8.381, 2.778, 21.504], [6.001, 7.889, 18.089], [1.716, 1.03, 21.972], [9.896, 4.278, 19.792], [8.37, 9.786, 19.385], [3.692, 2.187, 15.378], [9.063, 6.002, 19.474], [0.602, 9.779, 21.692], [8.377, 6.281, 21.503], [1.737, 9.642, 17.994], [6.794, 9.845, 17.933], [7.57, 6.39, 17.912], [1.711, 8.028, 21.968], [6.257, 4.611, 18.05], [3.234, 2.706, 19.41], [1.417, 0.772, 16.095], [3.085, 1.034, 23.448], [0.537, 0.918, 18.174], [0.278, 8.024, 23.502], [2.963, 6.412, 19.046], [5.521, 8.03, 23.506], [7.276, 7.018, 15.43], [7.19, 1.077, 19.834], [8.34, 1.03, 23.466], [6.292, 5.589, 14.111], [4.376, 2.779, 23.077], [1.906, 1.064, 19.824], [3.124, 6.276, 21.485], [4.379, 8.265, 19.192], [1.713, 4.528, 21.97], [3.13, 9.79, 21.487], [8.246, 4.672, 14.664], [5.856, 9.782, 21.695], [8.496, 3.088, 16.087], [4.889, 3.098, 18.35], [3.082, 4.531, 23.443], [9.633, 2.775, 23.087], [0.596, 6.277, 21.687], [9.634, 8.078, 19.568], [8.336, 8.03, 23.46], [6.967, 4.53, 21.986], [0.278, 4.526, 23.504], [7.326, 4.494, 19.788], [3.129, 2.777, 21.486], [5.467, 3.476, 13.489], [3.082, 8.032, 23.438], [7.117, 8.166, 19.874], [5.86, 1.155, 18.267], [9.775, 2.323, 17.532], [9.631, 6.276, 23.086], [4.528, 0.936, 19.736], [8.335, 4.529, 23.46], [8.385, 9.787, 21.504], [8.746, 2.732, 19.422], [0.283, 1.027, 23.507], [4.931, 5.951, 18.529], [6.971, 1.031, 21.989], [9.733, 0.981, 19.751], [5.856, 2.78, 21.696], [6.966, 8.031, 21.987], [9.178, 4.761, 17.034], [10.413, 6.498, 12.407], [8.888, 6.222, 15.86], [9.746, 9.824, 17.825], [8.362, 8.31, 13.832], [9.623, 6.916, 14.078], [10.08, 7.527, 16.57], [0.291, 0.557, 14.628], [0.574, 6.33, 18.657], [2.231, 2.336, 17.686], [7.325, 2.7, 17.824], [1.941, 8.075, 19.825], [6.167, 4.266, 16.005], [5.362, 2.78, 15.168], [0.459, 8.154, 18.157], [7.973, 0.941, 14.143], [6.867, 1.694, 15.428], [8.853, 9.885, 14.557], [8.519, 8.656, 11.858], [0.621, 8.3, 12.242], [3.99, 0.447, 17.326], [2.705, 8.055, 14.725], [2.312, 9.012, 13.254]]}, "run_times": ["melt and quench of 2 cells with the learned potential PET-MAD, 64 runs (166 atoms): 2,062 to 4,913 s each on 4 vCPUs (AMD EPYC, Intel Xeon).", "r²SCAN relaxation, 128 runs (166 atoms): 105 to 1,262 s each on 16 vCPUs (AMD EPYC, Intel Xeon).", "HSE06 single point, 4 runs (166 atoms): 441 to 734 s each on 16 vCPUs (AMD EPYC)."]}